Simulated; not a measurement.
{"title": "Selective deposition: H₂ [hydrogen] on what Ru(dmbd)(CO)₃ [tricarbonyl(2,3-dimethylbutadiene)ruthenium] leaves on Si(100)-(2×1), with one H on each dimer atom", "notation": "A star marks what is bound to the surface. ·H marks a molecule or ligand that has taken up a hydrogen. dmbd is 2,3-dimethylbutadiene and CO is carbonyl. Where an atom is called the face's, it may be the fragment's.", "series": [{"series": "Selective deposition: H₂ [hydrogen] on what Ru(dmbd)(CO)₃ [tricarbonyl(2,3-dimethylbutadiene)ruthenium] leaves on each surface", "what_changes": "the surface"}, {"series": "Selective deposition: H₂ [hydrogen] on what each precursor leaves on Si(100)-(2×1), with one H on each dimer atom", "what_changes": "the precursor"}, {"series": "Selective deposition: each co-reactant on what Ru(dmbd)(CO)₃ [tricarbonyl(2,3-dimethylbutadiene)ruthenium] leaves on Si(100)-(2×1), with one H on each dimer atom", "what_changes": "the co-reactant"}], "method": {"slab": "The slab was cut from the bulk crystal, with 7 atomic layers and an H-capped back. The lowest 2 layers and their H are held. It carries the product of the fastest first reaction that was found, Ru(dmbd)(CO)₃ → Ru(dmbd)(CO)₂* + CO. For this record DFT relaxed all but the 32 held atoms of the slab's 101 (RuSi₅₆C₈H₃₄O₂), in a periodic cell of 10.87 by 10.87 Å at 90° (1.18 nm²) that is 30 Å high.", "dft": "Plane-wave PAW DFT, with a cutoff of 540 eV (around which the plane waves fade out), a 2×2 mesh of k-points shifted from Γ by 0.5 and 0.5 of a step, Gaussian smearing of 0.01 eV and a dipole correction. Each gas is one molecule in a box, at the same cutoff. Structures were converged on r²SCAN+rVV10's own forces, to 0.03 eV/Å unless a doubt says otherwise, by our optimiser, in which a learned potential only chooses the next point. Each energy is then a single point with a search for lower electronic states, magnetic ones included. The values in HSE06-D3(BJ), optB88-vdW, rev-vdW-DF2 and ωB97M-V are such single points on r²SCAN+rVV10's structures, and not those methods' own minima or saddles. ωB97M-V was run only where r²SCAN+rVV10 gives the slab a gap of over 1.2 eV in all the states concerned.", "search_for_poses": "The bound state is the lowest unreacted one that the searches for reactions met, so only places near the reacting sites were tried.", "search_for_reactions": "The sorts of reaction were chosen by rule, from the molecule's groups and the face's sites. Each was searched with the potential PET-MAD (PET-MAD-S 1.6, learned from r²SCAN without spin), with D3(BJ) added, from many docked starts at a few sites of each kind, by climbing from half-made bonds and by driving them. A second search with a learned potential proposed further paths. DFT followed the likeliest paths of the likeliest sorts, going by their tops and by how firmly their products are held. A product is its own path's, and a lower one may lie at another site. A saddle has a negative curvature in DFT, and was followed down on both sides. No barrier was searched for between the gas, the bound state and a path's own start. A lower path, or another reaction altogether, may exist.", "warnings": "The optimiser's points go through the program's interface for dynamics, which can warn of a trajectory's energy whenever the search jumps to an unrelated structure. A real change of electronic state at a given structure shows against its single point, and is then listed as a doubt.", "states": "All of these are r²SCAN+rVV10's, unless a key names another method. An atom's number is its place in the cell, and a bonded neighbour is any atom within about 1.3 times the sum of the covalent radii, which at a saddle can be a mere contact. Energies count from the surface before the step, with any arriving gas far away. An imaginary wavenumber is from DFT's curvature along a direction that the optimiser's model gave, so its size is a lower limit. Bader's charges are left out where their basins were doubtful, and on a slab with covalent bonds between like atoms, where their signs can mislead. Löwdin's are on another scale, and are too positive by the electrons that their orbitals miss, as their mean shows. A slab's gap and edges are those of the whole thin slab at its k-points, surface states and underside included, so they aren't the material's own. Those points omit Γ, so they can overstate even the slab's gap, and serve only to compare states. Where a molecule has no bound empty level, its LUMO is a state of its box. The dipole is the whole cell's, and is positive where its positive end is on top. Lists of vibrations hold the other atoms still, and so can give a smaller imaginary one. Positions are those of the molecule and the atoms that hold it, with the vacuum along +z."}, "known_errors": ["This method's transition states missed our check against measurements: r²SCAN+rVV10 put 18 of 19, mostly of small molecules on silicon and metals, lower against the gas than experiments do, and was off by 0.38 eV on average (76% of their mean size, or 3.7 decades in a rate at 250 °C), and rev-vdW-DF2 by 0.30 eV (59%). A second check judged r²SCAN+rVV10's mean errors by pass marks that we fixed beforehand. Its measurements are mostly of small molecules, and its desorptions mostly of weakly bound ones, near 200 K. The 55 free-energy barriers to desorption from metals were 22% off, mostly too high, which passes, but is no better than guessing one value for all (rev-vdW-DF2 was 30% off, mostly too low, and misses). Without Au and Ag r²SCAN+rVV10's error is 32%, which would miss. The 31 on bare oxides and graphite were 18% off, which passes (rev-vdW-DF2 was 29% off, and misses). The 20 prefactors of desorption were 1.5 decades off, mostly too high, which only just passes, but is no better than guessing one value for all. The 16 free-energy barriers to a first reaction on metals were 26% off, mostly too low, which misses (rev-vdW-DF2 was 26% off, mostly too low, and misses). The 14 free-energy barriers to a layer's decomposition on metals were 51% off, mostly too high, which misses, and is no better than guessing one value for all (rev-vdW-DF2 was 50% off, and misses). The worst was four times too high, in a perfect layer that left its fragments no free site, and 3 more layers gave no value. The 10 chances that a precursor reacts at a collision were 4.2 decades off, too high in 8, which misses, and is no better than guessing one value for all (rev-vdW-DF2 was 4.0 decades off, too high in 8, and misses). About half of those references are our estimates from the dose that saturates a face, whereas the calculation is for its best site. The 12 chances that H₂ or CH₄ reacts at a collision with a metal were 1.6 decades off, too high in 12, which passes (rev-vdW-DF2 was 1.0 decades off, too high in 10, and passes). The 43 full layers' densities were 27% off, which misses. On metals the outcome was right for 42 of 43 molecules that react on heating, and 18 of 27 that leave whole, which misses. Another 5 of its slowest cases hadn't ended. No rate was checked for a precursor of Mo, Ru or Hf, on a native oxide, or for any precursor on a layer.", "In r²SCAN+rVV10, 39 bound states moved by 0.02 eV on average (1% of the binding), and by 0.2 eV at most. The tops of 34 fastest reactions moved by 0.11 eV (11% of the barrier): four were lower by 0.1 to 0.5 eV, and three were higher, the worst by 0.8 and 1.2 eV. Once a slower reaction's top fell by 0.5 eV, which made it the fastest. Both searches share their potentials and their rules for sites, so they can miss the same path.", "Outside the rates, energies are electronic ones, extrapolated to no smearing, with no zero-point, thermal or entropy terms and no spin–orbit coupling. They hold for this slab and coverage, and the slab's size wasn't varied for this case.", "The face is one ideal slab, without steps, defects or impurities other than any that its description names, and it carries one such molecule in each cell.", "These are calculated steps on ideal slabs, and no forecast of whether or where a film grows, even where the methods agree. A rule that we built on such steps called 22 of 50 published cases of selective deposition rightly (44%), where always saying “no selectivity” gets 25.", "Our H-terminated Si(100) is taken to keep all its H, but a dimer's loss of H₂ costs only 2.2 eV on average in r²SCAN+rVV10. So a hot face has some bare dimers, whose reactions are left out, and can outweigh those that are given."], "doubts": ["This is the flat monohydride, whereas a wafer that was last cleaned in HF is rougher and richer in H."], "binding": {"value": {"quantity": "adsorption energy, which is negative where it binds. With its sign turned it's the barrier to desorption, if none lies in the way of adsorption", "eV": {"r²SCAN+rVV10": -0.07, "HSE06-D3(BJ)": -0.1, "optB88-vdW": -0.1, "rev-vdW-DF2": -0.08, "ωB97M-V": -0.11}, "agreement": "The slab's 5 methods with dispersion agree on the sign, and span 0.04 eV, about a value near zero."}, "held_by": "no bond or hydrogen bond, going by distances", "shortest_distances_Å": {"its H to the face's H": 2.59}, "states": {"the surface alone": {"bonded_neighbours_Å": {"Si52": "H76 1.49, Si43 2.35, Si44 2.35, Si49 2.40", "H76": "Si52 1.49"}, "loewdin_charges_e": {"Si52": 0.14, "H76": -0.06, "mean of all atoms": 0.04}, "gap_eV": {"r²SCAN+rVV10": 1.68, "HSE06-D3(BJ)": 2.11}, "band_edges_from_the_vacuum_eV": {"r²SCAN+rVV10": {"highest_filled": -4.58, "lowest_empty": -2.9}, "HSE06-D3(BJ)": {"highest_filled": -4.84, "lowest_empty": -2.74}}, "dipole_e_Å": 0.47}, "the free molecule": {"bonded_neighbours_Å": {"H102": "H103 0.74", "H103": "H102 0.74"}, "loewdin_charges_e": {"H102": 0.04, "H103": 0.04, "mean of all atoms": 0.04}, "homo_lumo_gap_eV": {"r²SCAN+rVV10": 10.91, "HSE06-D3(BJ)": 11.49}}, "the bound molecule": {"bonded_neighbours_Å": {"Si52": "H76 1.49, Si43 2.35, Si44 2.35, Si49 2.40", "H76": "Si52 1.49", "H102": "H103 0.74", "H103": "H102 0.74"}, "loewdin_charges_e": {"Si52": 0.14, "H76": -0.06, "H102": 0.03, "H103": 0.03, "mean of all atoms": 0.04}, "gap_eV": {"r²SCAN+rVV10": 1.68, "HSE06-D3(BJ)": 2.11}, "dipole_e_Å": 0.47}}, "vibrations": {"method": "r²SCAN+rVV10, harmonic, with imaginary wavenumbers written as negative", "moving_atoms": "H2", "zero_point_energy_less_the_reactants_eV": 0.05, "wavenumbers_per_cm": [4376, 212, 202, 193, 113, 95]}, "positions_Å": "Si43 4.00 12.30 13.71; Si44 6.73 15.04 13.74; Si49 3.23 15.78 14.92; Si52 4.93 14.09 14.92; H76 5.27 13.71 16.32; H102 8.42 13.41 16.73; H103 7.82 13.84 16.80"}, "reactions": [{"sort": "transfer of its hydrogen to the fragment's dmbd", "equation": "Ru(dmbd)(CO)₂* + H₂ → RuH(CO)₂(dmbd·H)*, and then RuC₈H₁₂O₂ leaves to the gas", "outcome": "All the structures that it had calculated, on any proposed path, were then linked to their near neighbours. The top that is given is the highest structure on the lowest such chain from the whole molecule to a product of this sort, perhaps at another site. That product lies at about +0.1 eV in r²SCAN+rVV10, but the products that are given are the first search's. Any doubts or notes on a saddle or a path are the first search's. The by-product was then taken away and the rest relaxed by DFT, with no saddle for its leaving searched for.", "doubts": ["Its top is the highest structure on the lowest way through all that DFT's search calculated, and may be no true saddle.", "Some of these results are doubtful; see the notes after them."], "values": [{"quantity": "barrier, from the bound molecule to the approximate top", "eV": {"r²SCAN+rVV10": 1.36, "HSE06-D3(BJ)": 1.47, "optB88-vdW": 1.14, "rev-vdW-DF2": 1.24}, "agreement": "The slab's 4 methods with dispersion span 0.33 eV, or 24% of r²SCAN+rVV10's value."}, {"quantity": "energy of the approximate top, from the reactants apart", "eV": {"r²SCAN+rVV10": 1.29, "HSE06-D3(BJ)": 1.37, "optB88-vdW": 1.04, "rev-vdW-DF2": 1.17}, "agreement": "The slab's 4 methods with dispersion agree on the sign, and span 0.33 eV, or 26% of r²SCAN+rVV10's value."}, {"quantity": "reaction energy with all the products on the surface, from the reactants apart", "eV": {"r²SCAN+rVV10": 0.13, "HSE06-D3(BJ)": 0.16, "optB88-vdW": 0.18, "rev-vdW-DF2": 0.19}, "agreement": "The slab's 4 methods with dispersion agree on the sign, and span 0.06 eV, or 46% of r²SCAN+rVV10's value."}, {"quantity": "reaction energy with the by-product in the gas, from the reactants apart", "eV": {"r²SCAN+rVV10": 0.52, "HSE06-D3(BJ)": 0.66, "optB88-vdW": 0.73, "rev-vdW-DF2": 0.57}, "agreement": "The slab's 4 methods with dispersion agree on the sign, and span 0.21 eV, or 40% of r²SCAN+rVV10's value."}, {"quantity": "desorption energy of the by-product, which includes the surface's relaxation afterwards, with no barrier searched for", "eV": {"r²SCAN+rVV10": 0.38, "HSE06-D3(BJ)": 0.49, "optB88-vdW": 0.55, "rev-vdW-DF2": 0.38}, "agreement": "The slab's 4 methods with dispersion agree on the sign, and span 0.17 eV, or 45% of r²SCAN+rVV10's value."}], "notes": ["Where two minima follow each other on the path, the saddle between them wasn't located. They can differ in conformation or in bonding."], "states": [{"state": "the approximate top", "lengths_Å": {"H103–C87": 3.68, "Ru81–H102": 2.74, "H102–H103": 0.75, "Ru81–C87": 2.25}, "bonded_neighbours_Å": {"Ru81": "C98 1.87, C100 1.90, C85 2.20, C83 2.21, C87 2.25, C82 2.29", "C87": "H97 1.08, H96 1.08, C85 1.40, Ru81 2.25", "H102": "H103 0.75", "H103": "H102 0.75"}, "loewdin_charges_e": {"Ru81": 0.37, "C87": -0.37, "H102": 0.01, "H103": 0.03, "mean of all atoms": 0.04}, "gap_eV": {"r²SCAN+rVV10": 1.0, "HSE06-D3(BJ)": 1.8}, "dipole_e_Å": 0.38}, {"state": "the path's end", "is": "a minimum", "energy_eV": 0.13, "lengths_Å": {"H103–C87": 1.15, "Ru81–H102": 1.61, "H102–H103": 2.37, "Ru81–C87": 2.43}, "bonded_neighbours_Å": {"Ru81": "H102 1.61, H103 1.96, C100 1.82, C98 1.89, C82 2.20, C85 2.22, C83 2.24, C87 2.43", "C87": "H96 1.09, H97 1.09, H103 1.15, C85 1.51, Ru81 2.43", "H102": "Ru81 1.61", "H103": "C87 1.15, Ru81 1.96"}, "loewdin_charges_e": {"Ru81": 0.62, "C87": -0.43, "H102": -0.14, "H103": 0.15, "mean of all atoms": 0.04}, "gap_eV": {"r²SCAN+rVV10": 1.68, "HSE06-D3(BJ)": 2.12}, "dipole_e_Å": 0.35, "other_bonds_since_the_reactants": "Ru81–H103 formed, and Si50–Ru81 and H74–Ru81 parted"}, {"state": "the product without its by-product", "loewdin_charges_e": {"mean of all atoms": 0.04}, "gap_eV": {"r²SCAN+rVV10": 1.69, "HSE06-D3(BJ)": 2.12}, "dipole_e_Å": 0.04}], "vibrations_at_its_top": {"method": "r²SCAN+rVV10, harmonic, with imaginary wavenumbers written as negative", "moving_atoms": "H3Ru", "zero_point_energy_less_the_reactants_eV": 0.04, "wavenumbers_per_cm": [4213, 1794, 703, 637, 432, 392, 311, 292, 163, 95, 48, -185]}, "positions_Å": {"the approximate top": "Ru81 4.69 7.77 18.69; C82 6.35 7.85 20.27; C83 6.56 8.80 19.27; C85 5.53 9.79 18.98; C87 4.34 9.74 19.70; H96 3.52 10.38 19.39; H97 4.28 9.39 20.72; C98 3.25 7.93 17.51; C100 4.89 5.88 18.51; H102 3.14 7.07 20.83; H103 2.79 6.91 21.48"}, "notes_on_the_results": {"doubts": ["Its by-product was taken away and the rest relaxed. A short scan of any bond that held it met nothing harder than the reaction itself, but no saddle was searched for, so the rate is an upper limit."]}}, {"sort": "displacement of the fragment's CO", "equation": "Ru(dmbd)(CO)₂* + H₂ → Ru(dmbd)(CO)(H₂)* + CO", "reacting_bonds": {"where_the_path's_search_began": "at the grafted Ru", "bonds_to_form": ["Ru81–H103"], "bonds_to_break": ["Ru81–C100"], "pairs_that_the_search_drew_together": ["Ru81–H102"], "bonds_free_to_break_or_stay": ["H102–H103"]}, "outcome": "Two saddles were found on the path.", "doubts": ["Some of these results are doubtful; see the notes after them."], "values": [{"quantity": "barrier, from the bound molecule to the highest saddle", "eV": {"r²SCAN+rVV10": 1.87, "HSE06-D3(BJ)": 1.87, "optB88-vdW": 1.8, "rev-vdW-DF2": 1.91, "ωB97M-V": 1.63}, "agreement": "The slab's 5 methods with dispersion span 0.28 eV, or 15% of r²SCAN+rVV10's value."}, {"quantity": "energy of the highest saddle, from the reactants apart", "eV": {"r²SCAN+rVV10": 1.8, "HSE06-D3(BJ)": 1.77, "optB88-vdW": 1.7, "rev-vdW-DF2": 1.84, "ωB97M-V": 1.52}, "agreement": "The slab's 5 methods with dispersion agree on the sign, and span 0.32 eV, or 18% of r²SCAN+rVV10's value."}, {"quantity": "reaction energy with all the products on the surface, from the reactants apart", "eV": {"r²SCAN+rVV10": 1.72, "HSE06-D3(BJ)": 1.7, "optB88-vdW": 1.62, "rev-vdW-DF2": 1.75, "ωB97M-V": 1.42}, "agreement": "The slab's 5 methods with dispersion agree on the sign, and span 0.33 eV, or 19% of r²SCAN+rVV10's value."}, {"quantity": "reaction energy with the by-product in the gas, from the reactants apart", "eV": {"r²SCAN+rVV10": 2.01, "HSE06-D3(BJ)": 1.96, "optB88-vdW": 1.92, "rev-vdW-DF2": 1.99, "ωB97M-V": 1.77}, "agreement": "The slab's 5 methods with dispersion agree on the sign, and span 0.24 eV, or 12% of r²SCAN+rVV10's value."}, {"quantity": "desorption energy of the by-product, which includes the surface's relaxation afterwards, with no barrier searched for", "eV": {"r²SCAN+rVV10": 0.3, "HSE06-D3(BJ)": 0.27, "optB88-vdW": 0.3, "rev-vdW-DF2": 0.23, "ωB97M-V": 0.35}, "agreement": "The slab's 5 methods with dispersion agree on the sign, and span 0.12 eV, or 40% of r²SCAN+rVV10's value."}], "states": [{"state": "saddle 2", "is": "a saddle", "energy_eV": 1.8, "lengths_Å": {"Ru81–H103": 1.81, "Ru81–C100": 3.3, "Ru81–H102": 1.85, "H102–H103": 0.82}, "angles_deg": {"C100–Ru81–H103": 82, "H102–H103–Ru81": 80}, "imaginary_wavenumber_per_cm": 74, "bonded_neighbours_Å": {"Ru81": "H74 1.55, H103 1.81, H102 1.85, C98 1.83, C87 2.26, C85 2.34, Si50 2.42", "C100": "O101 1.13", "H102": "H103 0.82, Ru81 1.85", "H103": "H102 0.82, Ru81 1.81"}, "loewdin_charges_e": {"Ru81": 0.41, "C100": 0.28, "H102": 0.02, "H103": 0.07, "mean of all atoms": 0.04}, "gap_eV": {"r²SCAN+rVV10": 1.66, "HSE06-D3(BJ)": 2.1}, "dipole_e_Å": 0.62, "other_bonds_since_the_reactants": "Si50–H74, Ru81–C82 and Ru81–C83 parted"}, {"state": "the path's end", "is": "a minimum", "energy_eV": 1.72, "lengths_Å": {"Ru81–H103": 1.82, "Ru81–C100": 3.54, "Ru81–H102": 1.86, "H102–H103": 0.81}, "bonded_neighbours_Å": {"Ru81": "H74 1.56, H103 1.82, H102 1.86, C98 1.83, C87 2.27, C85 2.35, Si50 2.43", "C100": "O101 1.13", "H102": "H103 0.81, Ru81 1.86", "H103": "H102 0.81, Ru81 1.82"}, "loewdin_charges_e": {"Ru81": 0.44, "C100": 0.29, "H102": 0.02, "H103": 0.07, "mean of all atoms": 0.04}, "gap_eV": {"r²SCAN+rVV10": 1.67, "HSE06-D3(BJ)": 2.1}, "dipole_e_Å": 0.66, "other_bonds_since_the_reactants": "Si50–H74, Ru81–C82 and Ru81–C83 parted"}, {"state": "the surface after the step", "is": "a minimum", "lengths_Å": {"Ru81–H103": 1.82, "Ru81–H102": 1.86, "H102–H103": 0.81}, "bonded_neighbours_Å": {"Ru81": "H74 1.55, H103 1.82, H102 1.86, C98 1.83, C87 2.25, C85 2.33, Si50 2.41", "H102": "H103 0.81, Ru81 1.86", "H103": "H102 0.81, Ru81 1.82"}, "loewdin_charges_e": {"Ru81": 0.41, "H102": 0.02, "H103": 0.06, "mean of all atoms": 0.04}, "gap_eV": {"r²SCAN+rVV10": 1.47, "HSE06-D3(BJ)": 1.98}, "band_edges_from_the_vacuum_eV": {"r²SCAN+rVV10": {"highest_filled": -4.36, "lowest_empty": -2.89}, "HSE06-D3(BJ)": {"highest_filled": -4.55, "lowest_empty": -2.57}}, "dipole_e_Å": 0.61, "other_bonds_since_the_reactants": "Si50–H74, Ru81–C82 and Ru81–C83 parted"}], "notes_on_the_results": {"doubts": ["By the path's start, Si50–H74 parted too. The energies include that."]}}], "rates": {"about": "Rates are by transition-state theory, from each named method's energies on r²SCAN+rVV10's structures, with a value for each temperature. The spread is the range of the methods' logarithms. rev-vdW-DF2 and optB88-vdW are close kin, so their agreement shows little. Gases are ideal, with their translation, rigid rotation, symmetry number and spin. Calculated vibrations are r²SCAN+rVV10's harmonic ones, of the whole molecule and of the surface's light atoms that it engages. A small imaginary one counts as real, and any under 50 cm⁻¹ is raised to that. Every site is taken to cover 0.2 nm², to match the calculated one, to ignore its neighbours and to trap each molecule that strikes it while it's empty. Desorption follows from that by detailed balance. “At once” marks a constant over kT/h, about 10¹³ s⁻¹, where this theory fails and no spread is given. A reaction's rate is how fast an unreacted site is converted for good, if that were its only reaction. A product can fall back until its by-product leaves, or until a further step uses it up, which is assumed to take a second. Only the time that a site spends unreacted is counted, so a rate can exceed that step's. The rate includes the wait for a molecule, so it can't exceed the collisions, and methods that all reach that limit may still differ on the barrier. Tunnelling, other conformers and a weakly bound molecule's free gliding are left out, so the spread isn't the whole error. These are single steps on an ideal face, and not rates of growth.", "celsius": [150, 250, 350, 450], "gas_pressure_Pa": 10, "log10_collisions_with_a_site_per_second": [5.3, 5.2, 5.2, 5.1], "the_whole_molecule": {"vibrations": "calculated", "entropy_of_adsorption_J_per_mol_K_at_250_C_and_1_bar": -69, "desorption": {"log10_prefactor_per_second_at_250_C": 12.6, "arrhenius_activation_energy_eV_at_250_C": {"optB88-vdW": 0.01, "HSE06-D3(BJ)": 0.01, "ωB97M-V": 0.02}, "log10_rate_constant_per_second": {"r²SCAN+rVV10": [12.8, 12.8, 12.8, 12.7], "rev-vdW-DF2": [12.8, 12.8, 12.7, 12.7], "optB88-vdW": [12.5, 12.5, 12.5, 12.5], "HSE06-D3(BJ)": [12.5, 12.5, 12.5, 12.5], "ωB97M-V": [12.3, 12.4, 12.4, 12.4], "spread": [0.5, 0.4, 0.4, 0.3]}}, "log10_share_of_sites_taken_if_it_did_not_react": {"r²SCAN+rVV10": [-7.6, -7.6, -7.6, -7.6], "rev-vdW-DF2": [-7.5, -7.5, -7.5, -7.5], "optB88-vdW": [-7.2, -7.3, -7.3, -7.4], "HSE06-D3(BJ)": [-7.2, -7.3, -7.4, -7.4], "ωB97M-V": [-7.1, -7.2, -7.2, -7.3], "spread": [0.5, 0.4, 0.4, 0.3]}}, "reactions": [{"equation": "Ru(dmbd)(CO)₂* + H₂ → RuH(CO)₂(dmbd·H)*, and then RuC₈H₁₂O₂ leaves to the gas", "note": "An approximate top stands in for its transition state, so its rate is rough.", "vibrations": "calculated", "over_its_transition_state_from_the_bound_molecule": {"log10_prefactor_per_second_at_250_C": 12.7, "arrhenius_activation_energy_eV_at_250_C": {"r²SCAN+rVV10": 1.36, "rev-vdW-DF2": 1.23, "optB88-vdW": 1.13, "HSE06-D3(BJ)": 1.46}, "log10_rate_constant_per_second": {"r²SCAN+rVV10": [-3.4, -0.3, 1.8, 3.3], "rev-vdW-DF2": [-2.0, 0.8, 2.8, 4.1], "optB88-vdW": [-0.7, 1.8, 3.6, 4.8], "HSE06-D3(BJ)": [-4.7, -1.3, 0.9, 2.5], "spread": [4.0, 3.1, 2.7, 2.3]}}, "log10_reverse_rate_constant_per_second": {"r²SCAN+rVV10": [2.7, 5.2, 6.9, 8.1], "rev-vdW-DF2": [4.9, 6.9, 8.3, 9.4], "optB88-vdW": [6.2, 8.0, 9.3, 10.2], "HSE06-D3(BJ)": [2.1, 4.7, 6.5, 7.8], "spread": [4.1, 3.3, 2.8, 2.4]}, "desorption_of_its_by_product": {"log10_rate_constant_per_second": {"r²SCAN+rVV10": ["at once", "at once", "at once", "at once"], "rev-vdW-DF2": ["at once", "at once", "at once", "at once"], "optB88-vdW": [12.6, "at once", "at once", "at once"], "HSE06-D3(BJ)": ["at once", "at once", "at once", "at once"]}}, "log10_chance_that_a_colliding_molecule_reacts_before_it_leaves": {"r²SCAN+rVV10": [-16.2, -13.1, -11.0, -9.4], "rev-vdW-DF2": [-14.7, -11.9, -10.0, -8.5], "optB88-vdW": [-13.2, -10.7, -8.9, -7.6], "HSE06-D3(BJ)": [-17.2, -13.9, -11.6, -10.0], "spread": [4.0, 3.2, 2.7, 2.4]}, "log10_rate_per_site_per_second_if_it_were_the_only_reaction": {"r²SCAN+rVV10": [-11.0, -7.9, -5.8, -4.3], "rev-vdW-DF2": [-9.5, -6.7, -4.8, -3.4], "optB88-vdW": [-7.9, -5.5, -3.8, -2.5], "HSE06-D3(BJ)": [-11.9, -8.7, -6.4, -4.8], "spread": [4.0, 3.2, 2.6, 2.3]}}, {"equation": "Ru(dmbd)(CO)₂* + H₂ → Ru(dmbd)(CO)(H₂)* + CO", "vibrations": "calculated", "over_its_transition_state_from_the_bound_molecule": {"log10_prefactor_per_second_at_250_C": 12.1, "log10_rate_constant_per_second": {"r²SCAN+rVV10": [-10.7, -6.3, -3.4, -1.3], "rev-vdW-DF2": [-11.2, -6.7, -3.7, -1.5], "optB88-vdW": [-9.8, -5.6, -2.8, -0.7], "HSE06-D3(BJ)": [-10.7, -6.3, -3.4, -1.2], "ωB97M-V": [-7.8, -4.0, -1.4, 0.4], "spread": [3.4, 2.7, 2.3, 1.9]}}, "log10_rate_per_site_per_second_if_it_were_the_only_reaction": {"r²SCAN+rVV10": [-18.5, -14.1, -11.1, -8.9], "rev-vdW-DF2": [-18.7, -14.3, -11.3, -9.1], "optB88-vdW": [-17.3, -13.1, -10.2, -8.2], "HSE06-D3(BJ)": [-18.1, -13.7, -10.8, -8.7], "ωB97M-V": [-15.5, -11.5, -8.9, -7.0], "spread": [3.2, 2.8, 2.4, 2.1]}}]}, "notes_on_the_results": {"doubts": ["The fragment is taken as given. By r²SCAN+rVV10 at 250 °C and 10 Pa it forms at 10^-11.7 s⁻¹ for each site."]}, "run_times": ["r²SCAN+rVV10 relaxation, with the learned potential PET-MAD choosing the steps, 12 runs (80 to 103 atoms): 69 to 379 s each on 16 vCPUs (AMD EPYC, Intel Xeon).", "r²SCAN+rVV10 single point, with a search for lower electronic states, 30 runs (80 to 103 atoms): 97 to 1,076 s each on 16 vCPUs (AMD EPYC, Intel Xeon).", "r²SCAN+rVV10 relaxation of a molecule in the DFT code, with the learned potential PET-MAD choosing the steps, 3 runs (2 to 23 atoms): 13 to 133 s each on 8 vCPUs (AMD EPYC).", "r²SCAN+rVV10 single point of a molecule in the DFT code, with a search for lower electronic states, 3 runs (2 to 23 atoms): 15 to 49 s each on 8 vCPUs (AMD EPYC).", "search for the step's paths with the learned potential PET-MAD and D3(BJ), 2 runs (103 atoms): 3,365 to 4,592 s each on 16 vCPUs (AMD EPYC).", "first guesses at the step's saddles with the learned potential PET-MAD and D3(BJ), 2 runs (103 atoms): 577 to 639 s each on 16 vCPUs (AMD EPYC).", "searches for saddles and their ends with a learned potential, and not DFT, 6 runs (103 atoms): 12 to 389 s each on one shared H100.", "turning groups about their bonds, with no energies, 2 runs: 3 to 4 s each on 4 vCPUs (AMD EPYC).", "checks of the proposed structures with the learned potential PET-MAD and D3(BJ), 2 runs (103 atoms): 226 to 343 s each on 8 vCPUs (AMD EPYC, Intel Xeon).", "r²SCAN+rVV10 search for saddles and their ends in the DFT code, with the learned potential PET-MAD choosing the steps, 2 runs (103 atoms): 1,286 to 1,948 s each on 32 vCPUs (AMD EPYC, Intel Xeon).", "r²SCAN+rVV10 search for saddles and their ends in the DFT code, with the learned potential PET-MAD choosing the steps, 5 runs (103 atoms): 1,430 to 8,568 s each on 16 vCPUs (AMD EPYC, Intel Xeon).", "anneals by molecular dynamics, and relaxations with a learned potential, and not DFT, 3 runs (101 to 103 atoms): 31 to 61 s each on one shared H100.", "rev-vdW-DF2 single point of a molecule in the DFT code, with a search for lower electronic states, 3 runs (2 to 23 atoms): 10 to 50 s each on 8 vCPUs (AMD EPYC, Intel Xeon).", "optB88-vdW single point of a molecule in the DFT code, with a search for lower electronic states, 3 runs (2 to 23 atoms): 10 to 51 s each on 8 vCPUs (AMD EPYC, Intel Xeon).", "HSE06-D3(BJ) single point of a molecule in the DFT code, with a search for lower electronic states, 2 runs (2 atoms): 9 to 55 s each on 8 vCPUs (AMD EPYC, Intel Xeon).", "ωB97M-V single point of a molecule in the DFT code, with a search for lower electronic states, 2 runs (2 atoms): 25 to 131 s each on 8 vCPUs (AMD EPYC, Intel Xeon).", "rev-vdW-DF2 single point, with a search for lower electronic states, 3 runs (80 to 103 atoms): 93 to 130 s each on 16 vCPUs (Intel Xeon).", "optB88-vdW single point, with a search for lower electronic states, 3 runs (80 to 103 atoms): 55 to 158 s each on 16 vCPUs (AMD EPYC, Intel Xeon).", "HSE06-D3(BJ) single point, with a search for lower electronic states, 3 runs (80 to 103 atoms): 430 to 568 s each on 16 vCPUs (AMD EPYC, Intel Xeon).", "ωB97M-V single point, with a search for lower electronic states, 2 runs (80 to 101 atoms): 1,095 to 3,333 s each on 16 vCPUs (Intel Xeon).", "rev-vdW-DF2 single points on 4 structures in the DFT code, with a search for lower electronic states, 2 runs (103 atoms): 650 to 763 s each on 16 vCPUs (Intel Xeon).", "optB88-vdW single points on 4 structures in the DFT code, with a search for lower electronic states, 2 runs (103 atoms): 424 to 557 s each on 16 vCPUs (Intel Xeon).", "HSE06-D3(BJ) single points on 4 structures in the DFT code, with a search for lower electronic states, 2 runs (103 atoms): 4,104 to 4,387 s each on 16 vCPUs (Intel Xeon).", "ωB97M-V single points on 4 structures in the DFT code, with a search for lower electronic states (103 atoms): 19,444 s on 16 vCPUs (Intel Xeon).", "rev-vdW-DF2 single points on 5 structures in the DFT code, with a search for lower electronic states (103 atoms): 1,030 s on 16 vCPUs (Intel Xeon).", "optB88-vdW single points on 5 structures in the DFT code, with a search for lower electronic states (103 atoms): 673 s on 16 vCPUs (Intel Xeon).", "HSE06-D3(BJ) single points on 5 structures in the DFT code, with a search for lower electronic states (103 atoms): 2,412 s on 16 vCPUs (Intel Xeon).", "ωB97M-V single points on 5 structures in the DFT code, with a search for lower electronic states (103 atoms): 15,236 s on 16 vCPUs (Intel Xeon).", "r²SCAN+rVV10 force constants by finite differences in the DFT code, 14 runs (80 to 103 atoms): 144 to 3,096 s each on 16 vCPUs (AMD EPYC, Intel Xeon).", "r²SCAN+rVV10 force constants by finite differences in the DFT code, 3 runs (2 to 23 atoms): 25 to 809 s each on 8 vCPUs (AMD EPYC).", "HSE06-D3(BJ) single point of a molecule in the DFT code, with a search for lower electronic states (23 atoms): 52 s on 16 vCPUs (AMD EPYC).", "ωB97M-V single point of a molecule in the DFT code, with a search for lower electronic states (23 atoms): 380 s on 16 vCPUs (Intel Xeon)."]}